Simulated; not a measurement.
{"formula": "C8H17ClF2N3O2P", "space_group": "P-1", "property": "electric field gradients and quadrupole couplings", "method": {"name": "r²SCAN+rVV10", "program": "dft", "known_error": "In our tests on 74 crystals, 83 quadrupole couplings of various elements lay typically 10% from the measured ones, and within 25% four times in five, though small ones can be far off."}, "notes": ["The gradients are for atoms at rest. Vzz is the tensor's principal value of largest size. A coupling is the size of eQVzz/h, for the isotope's tabulated quadrupole moment Q (Stone, IAEA, INDC(NDS)-0833, 2021). A site's number counts its element's sites in the structure's order.", "Our tests had no ²H, and no ¹⁴N in a molecule. Where water or a CH₃, NH₃ or NH₄ group turns, a measured coupling is an average, and can be far smaller.", "The remaining notes are on the crystal's structure and ground state.", "In a crystal of molecules, the gap in r²SCAN+rVV10 was typically 35 to 45% narrower than by G₀W₀ in our tests."], "values": {"sites": {"C1": {"Vzz_1e21_V_per_m2": 3.18, "asymmetry": 0.19}, "C2": {"Vzz_1e21_V_per_m2": 0.57, "asymmetry": 0.26}, "C3": {"Vzz_1e21_V_per_m2": 0.67, "asymmetry": 0.29}, "C4": {"Vzz_1e21_V_per_m2": 0.55, "asymmetry": 0.2}, "C5": {"Vzz_1e21_V_per_m2": 3.07, "asymmetry": 0.3}, "C6": {"Vzz_1e21_V_per_m2": 3.1, "asymmetry": 0.21}, "C7": {"Vzz_1e21_V_per_m2": -3.77, "asymmetry": 0.32}, "C8": {"Vzz_1e21_V_per_m2": 0.55, "asymmetry": 0.23}, "H1": {"Vzz_1e21_V_per_m2": 3.61, "asymmetry": 0.18, "isotope": "2H", "quadrupole_coupling_size_MHz": 0.249, "highest_NQR_line_MHz": 0.198}, "H2": {"Vzz_1e21_V_per_m2": 2.65, "asymmetry": 0.05, "isotope": "2H", "quadrupole_coupling_size_MHz": 0.183, "highest_NQR_line_MHz": 0.139}, "H3": {"Vzz_1e21_V_per_m2": 3.3, "asymmetry": 0.17, "isotope": "2H", "quadrupole_coupling_size_MHz": 0.228, "highest_NQR_line_MHz": 0.181}, "H4": {"Vzz_1e21_V_per_m2": 2.78, "asymmetry": 0.02, "isotope": "2H", "quadrupole_coupling_size_MHz": 0.192, "highest_NQR_line_MHz": 0.145}, "H5": {"Vzz_1e21_V_per_m2": 2.75, "asymmetry": 0.02, "isotope": "2H", "quadrupole_coupling_size_MHz": 0.19, "highest_NQR_line_MHz": 0.144}, "H6": {"Vzz_1e21_V_per_m2": 2.83, "asymmetry": 0.02, "isotope": "2H", "quadrupole_coupling_size_MHz": 0.195, "highest_NQR_line_MHz": 0.148}, "H7": {"Vzz_1e21_V_per_m2": 2.85, "asymmetry": 0.03, "isotope": "2H", "quadrupole_coupling_size_MHz": 0.197, "highest_NQR_line_MHz": 0.149}, "H8": {"Vzz_1e21_V_per_m2": 2.82, "asymmetry": 0.03, "isotope": "2H", "quadrupole_coupling_size_MHz": 0.195, "highest_NQR_line_MHz": 0.148}, "H9": {"Vzz_1e21_V_per_m2": 2.74, "asymmetry": 0.04, "isotope": "2H", "quadrupole_coupling_size_MHz": 0.189, "highest_NQR_line_MHz": 0.144}, "H10": {"Vzz_1e21_V_per_m2": 2.81, "asymmetry": 0.03, "isotope": "2H", "quadrupole_coupling_size_MHz": 0.194, "highest_NQR_line_MHz": 0.147}, "H11": {"Vzz_1e21_V_per_m2": 2.79, "asymmetry": 0.04, "isotope": "2H", "quadrupole_coupling_size_MHz": 0.193, "highest_NQR_line_MHz": 0.146}, "H12": {"Vzz_1e21_V_per_m2": 2.79, "asymmetry": 0.03, "isotope": "2H", "quadrupole_coupling_size_MHz": 0.193, "highest_NQR_line_MHz": 0.146}, "H13": {"Vzz_1e21_V_per_m2": 2.73, "asymmetry": 0.03, "isotope": "2H", "quadrupole_coupling_size_MHz": 0.189, "highest_NQR_line_MHz": 0.143}, "H14": {"Vzz_1e21_V_per_m2": 2.65, "asymmetry": 0.04, "isotope": "2H", "quadrupole_coupling_size_MHz": 0.183, "highest_NQR_line_MHz": 0.139}, "H15": {"Vzz_1e21_V_per_m2": 2.41, "asymmetry": 0.22, "isotope": "2H", "quadrupole_coupling_size_MHz": 0.167, "highest_NQR_line_MHz": 0.134}, "H16": {"Vzz_1e21_V_per_m2": 2.83, "asymmetry": 0.03, "isotope": "2H", "quadrupole_coupling_size_MHz": 0.195, "highest_NQR_line_MHz": 0.148}, "H17": {"Vzz_1e21_V_per_m2": 2.81, "asymmetry": 0.02, "isotope": "2H", "quadrupole_coupling_size_MHz": 0.194, "highest_NQR_line_MHz": 0.147}, "P": {"Vzz_1e21_V_per_m2": 4.93, "asymmetry": 0.6}, "O1": {"Vzz_1e21_V_per_m2": -15.3, "asymmetry": 0.09, "isotope": "17O", "quadrupole_coupling_size_MHz": 9.47, "highest_NQR_line_MHz": 2.84}, "O2": {"Vzz_1e21_V_per_m2": 7.61, "asymmetry": 0.03, "isotope": "17O", "quadrupole_coupling_size_MHz": 4.71, "highest_NQR_line_MHz": 1.41}, "N1": {"Vzz_1e21_V_per_m2": -9.92, "asymmetry": 0.16, "isotope": "14N", "quadrupole_coupling_size_MHz": 4.9, "highest_NQR_line_MHz": 3.87}, "N2": {"Vzz_1e21_V_per_m2": -8.76, "asymmetry": 0.25, "isotope": "14N", "quadrupole_coupling_size_MHz": 4.33, "highest_NQR_line_MHz": 3.52}, "N3": {"Vzz_1e21_V_per_m2": -5.46, "asymmetry": 0.58, "isotope": "14N", "quadrupole_coupling_size_MHz": 2.7, "highest_NQR_line_MHz": 2.41}, "Cl": {"Vzz_1e21_V_per_m2": 35.9, "asymmetry": 0.03, "Vzz_axis": "towards a neighbouring C", "isotope": "35Cl", "quadrupole_coupling_size_MHz": 70.9, "highest_NQR_line_MHz": 35.4}, "F1": {"Vzz_1e21_V_per_m2": 28.2, "asymmetry": 0.06}, "F2": {"Vzz_1e21_V_per_m2": 28.2, "asymmetry": 0.03}}}, "structure": {"cell": {"a": 7.84, "b": 9.629, "c": 9.708, "alpha": 99.69, "beta": 106.1, "gamma": 109.92}, "sites": [["C", "2i", 0.022, 0.3474, 0.242], ["C", "2i", 0.1604, 0.5082, 0.252], ["C", "2i", 0.1847, 0.6955, 0.8608], ["C", "2i", 0.1679, 0.3016, 0.9082], ["C", "2i", 0.2566, 0.1242, 0.3921], ["C", "2i", 0.2766, 0.3158, 0.8002], ["C", "2i", 0.3757, 0.0602, 0.3173], ["C", "2i", 0.3769, 0.2051, 0.7998], ["H", "2i", 0.0911, 0.6506, 0.584], ["H", "2i", 0.0725, 0.2628, 0.1978], ["H", "2i", 0.0353, 0.179, 0.6047], ["H", "2i", 0.0607, 0.1831, 0.8794], ["H", "2i", 0.1242, 0.5965, 0.3081], ["H", "2i", 0.1499, 0.5187, 0.14], ["H", "2i", 0.0921, 0.3777, 0.9047], ["H", "2i", 0.1876, 0.6921, 0.9732], ["H", "2i", 0.2425, 0.6156, 0.8192], ["H", "2i", 0.2798, 0.8118, 0.8683], ["H", "2i", 0.3113, 0.531, 0.3134], ["H", "2i", 0.2697, 0.3318, 0.0224], ["H", "2i", 0.2687, 0.0855, 0.7559], ["H", "2i", 0.3859, 0.4344, 0.8334], ["H", "2i", 0.4567, 0.3468, 0.4331], ["H", "2i", 0.466, 0.2233, 0.7304], ["H", "2i", 0.4716, 0.2227, 0.9133], ["P", "2i", 0.2165, 0.3701, 0.5305], ["O", "2i", 0.1058, 0.0331, 0.3943], ["O", "2i", 0.3624, 0.5322, 0.6054], ["N", "2i", 0.0184, 0.332, 0.3904], ["N", "2i", 0.1407, 0.2887, 0.6484], ["N", "2i", 0.331, 0.2785, 0.4472], ["Cl", "2i", 0.3102, 0.0661, 0.1275], ["F", "2i", 0.3332, 0.9136, 0.318], ["F", "2i", 0.4316, 0.8598, 0.6124]], "relaxed_in": "r²SCAN+rVV10", "starting_structure": "a measured one from the Crystallography Open Database"}, "ground_state": {"method": "r²SCAN+rVV10", "program": "dft", "energy_above_hull_meV_per_atom": 223, "magnetic_order": "none"}, "notes_on_the_results": {"notes": ["By Löwdin's projections, Cl's p orbital along the axis of Vzz holds 1.27 electrons, and the two across it 1.93 each on average. These counts move charge from anions to cations, so they compare only between sites with like neighbours, and to about 0.03 electron. In our tests such counts followed large changes of a gradient, but not always those of about 10%.", "The remaining notes are on the crystal's structure and ground state.", "Its volume ends 5% smaller than in the measured structure from which it began. The calculation leaves out thermal and zero-point expansion."]}, "run_times": {"this_property": ["r²SCAN+rVV10 single point with electric field gradients (68 atoms, 72 k-points): 46 s on 16 vCPUs (Intel Xeon).", "r²SCAN+rVV10 single point (68 atoms, 72 k-points): 63 s on 16 vCPUs (Intel Xeon).", "Together these used 29 vCPU-minutes."]}}